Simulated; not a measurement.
{"formula": "TmIrSn", "space_group": "P-62m", "property": "orbital make-up of the electronic states", "method": {"name": "r²SCAN, with Löwdin's projections of the states", "program": "our DFT code", "known_error": "In our tests on 61 crystals, our DFT code and VASP agreed within 0.05 eV on a centre and 1 point on a share nine times in ten, but another choice of orbitals often changes a share by 10 to 60% of itself, and typically moves a centre by 0.1 eV, or by 0.3 for an early metal's d and 0.7 for a metal's p."}, "notes": ["Our DFT code projects the states on free atoms' orbitals, made orthogonal by Löwdin's method, and our own script averages over energy, so counts and shares are approximate.", "A shell's centre is the mean energy of the middle 80% of its filled states, over all its element's atoms, and its marks are the means around their 10% and 90% points. Its count includes its share of the bonds, so a formally empty shell has one too.", "Energies are from the Fermi level, and states are counted down to −12 eV, or −17 for Tm 5d, Sn 5s and Sn 5p. A shell may have gaps between its marks, so its centre is a mean and needn't be a level. Weight in a distant band can pull a mark far out, and the centre too.", "Densities of states are of both spins, and are converged to about 5%, except beside narrow peaks and in dips. Those at the Fermi level are averaged over about 0.1 eV, so beside a steep edge they take in its tail.", "The rest of the states lies in shells that aren't named, such as most elements' outer s, or in no orbital, as between the atoms. Most metals' empty p shells aren't projected on, so their neighbours' counts and shares take in part of that weight.", "The d shell of Tm is wide enough to take in part of the neighbours' states, so its weight in the filled states and at the Fermi level can be too high.", "These states are calculated without spin–orbit coupling, which would split Ir 5d and Sn 5p.", "The remaining notes are on the crystal's structure and ground state.", "Tm is calculated as trivalent, with its 4f electrons held in the core, so their moment and levels are left out. Its PAW file is pslibrary's, regenerated with an added f projector that was set by agreement with VASP.", "The ground state's values with spin–orbit coupling are our DFT code's without it, plus the changes that VASP finds in r²SCAN, since our DFT code can't add it with our PAW files that hold 4f electrons in the core."], "caution": "The crystal's structure or ground state is in some doubt; see the notes after the results.", "structure": {"cell": {"a": 7.446, "c": 3.827}, "sites": [["Tm", "3f", 0.4037, 0, 0], ["Ir", "1a", 0, 0, 0], ["Ir", "2d", "1/3", "2/3", 0.5], ["Sn", "3g", 0.737, 0, 0.5]], "relaxed_in": "r²SCAN", "starting_structure": "a calculated one from the Materials Project"}, "values": {"filled_shells": {"Tm 5d": {"electrons_per_atom": 2.1, "centre_eV": -2.74, "lower_mark_eV": -6.7, "upper_mark_eV": -0.4}, "Ir 5d": {"electrons_per_atom": 8.2, "centre_eV": -2.54, "lower_mark_eV": -4.1, "upper_mark_eV": -1.2}, "Sn 5s": {"electrons_per_atom": 1.3, "centre_eV": -8.04, "lower_mark_eV": -9.8, "upper_mark_eV": -3.3}, "Sn 5p": {"electrons_per_atom": 2.8, "centre_eV": -3.28, "lower_mark_eV": -6.0, "upper_mark_eV": -0.5}}, "states_at_the_fermi_level_per_eV_per_atom": 0.59, "mean_states_per_eV_per_atom_in_ranges_from_the_fermi_level": {"−1.5 to 0 eV": 0.6, "−0.3 to 0 eV": 0.64, "0 to 0.3 eV": 0.46, "0 to 1.5 eV": 0.31}, "shares_at_the_fermi_level_percent": {"Tm 5d": 33, "Sn 5p": 29, "Ir 5d": 28, "Sn 5s": 1, "the rest": 9}, "states_at_the_fermi_level_per_eV_per_atom_of_its_element": {"Tm 5d": 0.58, "Ir 5d": 0.49, "Sn 5s": 0.017, "Sn 5p": 0.51}}, "ground_state": {"method": "r²SCAN", "program": "our DFT code", "energy_above_hull_meV_per_atom": 0, "magnetic_order_without_4f_moments": "none"}, "notes_on_the_results": {"notes": ["Within 1.5 eV of the Fermi level the density of states, per eV and atom and averaged over about 0.1 eV, is highest (0.68) at −0.10 eV. Within 1.5 eV of the Fermi level it is lowest (0.16) at +1.10 eV.", "The remaining notes are on the crystal's structure and ground state.", "Learned potentials relaxed some other structures of this formula and put them higher, and DFT didn't calculate them, so one may still be lower."]}, "run_times": {"this_property": ["Our DFT code, r²SCAN single point with density of states (9 atoms, 324 k-points, 1,700-point k-mesh for the density of states): 39 s on 16 vCPUs (AMD EPYC)."]}}